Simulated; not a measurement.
{"formula": "CuPtO2", "space_group": "Pmmm", "property": "magnetic ordering temperature, exchange couplings and magnons", "method": {"name": "r²SCAN linear response, with a classical Monte Carlo", "program": "The DFT code and UppASD 6.0.2"}, "notes": ["These values belong to the calculated collinear order, which may well not be the real one, and another order would have others.", "The spins are turned slightly, with all the electrons free to relax, and the energy is mapped on E = −Σ J e·e over pairs of unit vectors, so a positive J favours parallel spins.", "The response leaves out the U with which the crystal was relaxed.", "The model leaves out anisotropy, which can hold a collinear order against a small gain.", "The Curie–Weiss temperature is much rougher than an ordering temperature, and can have the wrong sign where couplings compete.", "A coupling's neighbours are the number of such pairs that an atom of its first site has, on average.", "The values leave out spin–orbit coupling.", "The remaining notes are on the crystal's structure and ground state.", "r²SCAN+U can choose the wrong magnetic order, or give one to a crystal that really has none."], "caution": "Some of these results are doubtful; see the notes after them.", "structure": {"cell": {"a": 2.941, "b": 3.086, "c": 5.264}, "sites": [["Cu", "1a", 0, 0, 0], ["Pt", "1h", 0.5, 0.5, 0.5], ["O", "2s", 0.5, 0, 0.2495]], "relaxed_in": "r²SCAN+U (U = 3 eV on Cu)", "starting_structure": "a calculated one from the Alexandria database"}, "values": {"neel_temperature_K": null, "mean_field_temperature_K": null, "curie_weiss_temperature_K": -17, "model_keeps_the_order": false, "magnon_bandwidth_meV": null, "mean_spins_with_what_they_induce_μB": {"Cu": 0.64}, "chief_couplings": [{"pair": "Cu–Cu", "distance_Å": 2.94, "neighbours": 2, "spins": "opposed", "J_meV": -3.7}, {"pair": "Cu–Cu", "distance_Å": 3.09, "neighbours": 2, "spins": "opposed", "J_meV": -0.13}, {"pair": "Cu–Cu", "distance_Å": 4.26, "neighbours": 4, "spins": "parallel", "J_meV": -0.17}, {"pair": "Cu–Cu", "distance_Å": 5.88, "neighbours": 2, "spins": "parallel", "J_meV": -5.05}, {"pair": "Cu–Cu", "distance_Å": 6.1, "neighbours": 4, "spins": "parallel", "J_meV": 2.15}, {"pair": "Cu–Cu", "distance_Å": 6.77, "neighbours": 8, "spins": "opposed", "J_meV": 0.71}, {"pair": "Cu–Cu", "distance_Å": 8.47, "neighbours": 8, "spins": "parallel", "J_meV": 0.63}, {"pair": "Cu–Cu", "distance_Å": 10.53, "neighbours": 2, "spins": "parallel", "J_meV": -1.5}]}, "ground_state": {"method": "r²SCAN+U", "program": "dft", "energy_above_hull_meV_per_atom": 75, "magnetic_order": "antiferromagnetic", "kind_of_order_is_decided_in_this_method": false}, "notes_on_the_results": {"notes": ["An oxide or a halide without a gap is often a false metal, whose couplings can be far from the real crystal's.", "In this calculation it is a metal.", "All of one atom's couplings add up to: Cu +3.74 meV. In such a sum each counts as positive where it favours this order. The model fades them out between 12 and 24 Å, and each sum is of the faded ones, though the chief couplings are given whole. Couplings that aren't listed change these sums markedly. In the model, parallel spins lie 4.1 meV per spin above this order, with the structure held.", "Cooled in UppASD, the model ends in a spiral or canted state, 5.9 meV per spin below this order. That gain is 75.8% of the cooled state's energy. In that state the Cu–Cu pairs at 5.88 Å that are parallel in this order have a mean cosine of −1.00, and the Cu–Cu pairs at 6.10 Å that are parallel in this order have a mean cosine of +0.01.", "In a classical Monte Carlo (UppASD) the cooled state orders at 34 K, against 60 K in mean field. Since that state isn't the collinear order that was calculated, neither of its temperatures is given as a value. Couplings from small turns may not hold so far from the calculated order, so they suggest only that turning some spins would lower it. Moments this small change their size as they turn, which the model leaves out, so the temperatures may be wrong by a factor of two or more.", "The response is on a k-mesh of 1,125 points, with a smearing of 0.1 eV.", "A metal's distant couplings converge slowly. In our test on 142 metals of up to 16 atoms, by the force theorem, a k-mesh 1.5 times as fine, with the couplings faded out by 36 Å, changed the mean-field temperature by a median 1%. It changed those stiffnesses and magnon speeds that we would give as values by a median 3%, and one in ten by over 14%, and it reversed the order's stability against small turns in 9 of the metals.", "The remaining notes are on the crystal's structure and ground state.", "The crystal lies 75 meV per atom above another structure of this formula, one from the Materials Project in space group Pmna.", "The magnetic order is undecided, since the lowest states are too close to rank with confidence.", "The crystal comes out as a metal with its U, which suits insulators: a U favours moments, and an order of charges or orbitals that would open a gap can be missed."]}, "run_times": {"this_property": ["r²SCAN single point (8 atoms, 189 k-points, spin-polarised, light settings): 28 s on 4 vCPUs (Intel Xeon).", "r²SCAN single point with exchange couplings (8 atoms, 1,125 k-points, spin-polarised): 17 min on 8 vCPUs (Intel Xeon).", "UppASD, classical Heisenberg Monte Carlo temperature scan with the model's ground state (2 spins and 1,214 couplings per cell, supercells of some thousands of spins): 9.9 min on 4 vCPUs (AMD EPYC).", "Together these used 3.0 vCPU-hours."]}}